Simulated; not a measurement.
{"material": "amorphous SiO₂/largely crystalline HfO₂ with an oxide layer of 50% Nd and 50% Sc", "family": "dipole layers between amorphous silica and largely crystalline hafnia", "design": {"dopant": "Sc", "codopant": "Nd", "share": 50}, "added_cations_1e14_per_cm2": {"Nd": 3.63, "Sc": 3.63}, "method": "Learned potentials made this structure. NEP89 quenched the two films, and PET-MAD relaxed them, and then, with every mass set to 25 u, melted the middle of the stack at 5000 K, held it at 3200 K for 4.5 ps, cooled it to 1400 K in 9 ps and then to 100 K, and relaxed it. r²SCAN in our DFT code at 500 eV (PAW, Γ point, dipole correction) then relaxed it for up to 12 steps, towards 0.12 eV/Å. Atoms tagged 0 stayed where the potentials put them, and those tagged 2 moved as one body. The undoped stacks' and crystalline oxides' values were calculated beforehand in our DFT code, with the same PAW files. A threshold shift is the vacuum step of a blank, which is the same stack with a layer of HfO₂, less this stack's. The learned potential is poor for open 4f shells, so it melted La in place of Nd, and only the DFT relaxation tells the two apart. There Nd is trivalent, with its 4f electrons held in the core, so their levels are left out of the gap.", "check_against_measurements": "This method missed its check: for six elements, differences between mean shifts were 0.32 V off, where 0.25 was allowed and predicting no change gives 0.44. That supports a large change's direction, and not its size. The other quantities are unchecked. No measured shift was compared for Nd. Measured with Sc alone, in other stacks: −0.05 V for a whole film of its oxide, with fixed charge taken out (Adachi et al., ECS Transactions 11(4), 157, 2007).", "limits": "There is no silicon channel, gate metal or fixed charge, and the layer was put at the interface by hand. The potentials have no explicit long-range electrostatics. PET-MAD's energies favour large dipoles more than r²SCAN's do, so it probably exaggerates differences between layers. The slab's free faces can set its gap. The melt's height is fixed by an assumed volume for each oxide, which the added thickness mostly repeats.", "note": "This is one small glass. Its step scatters from glass to glass by 0.6 to 1.2 V, depending on the layer, so only the mean of many is a prediction. A state's shares are as our DFT code divides it among the atoms, and another division would give other shares.", "caution": "Some of these results are doubtful; see the notes after them.", "zero_of_the_shifts": "The blank only adds HfO₂ to HfO₂, which should shift nothing, yet its vacuum step lies 0.26 ± 0.05 V from that of the stack with no layer, for an unknown cause. So the zero of these shifts is unsure by about that much, and those from the blank were mostly more negative than the measured ones.", "threshold_shift_of_all_cells_V": {"mean": -0.433, "standard_error": 0.063, "cells": 128, "mean_from_the_stack_with_no_layer": -0.168}, "r2SCAN": {"vacuum_step_hafnia_less_silica_eV": -0.742, "slab_gap_eV": 4.227, "highest_filled_state_shares": {"O": 0.96, "Si": 0.0, "Hf": 0.04, "Nd": 0.0, "Sc": 0.0}, "lowest_empty_state_shares": {"O": 0.5, "Si": 0.04, "Hf": 0.22, "Nd": 0.16, "Sc": 0.08}, "threshold_shift_V": -0.032, "largest_force_left_eV_per_angstrom": 0.056, "dopants": {"Nd": {"effective_coordination_number": 5.85, "oxygen_bond_angstrom": 2.417, "share_of_its_oxygens_on_Si": 0.52, "share_of_its_oxygens_on_Hf": 0.48}, "Sc": {"effective_coordination_number": 4.78, "oxygen_bond_angstrom": 2.061, "share_of_its_oxygens_on_Si": 0.44, "share_of_its_oxygens_on_Hf": 0.44}}, "Si_O_Si_bridges": 40, "oxygens_on_one_Si": 15, "O_O_bonds": 0}, "structure_from_the_learned_potentials": {"cell_angstrom": [10.5, 10.5, 29.0], "elements": "O O O O O O Si O O O O Si O Si O O O O O O Si Si O O O Si O O Si Si O O Si O O O Si Si O O O Si O Si O Si O O O O O Si Si Si O O Si Si O Si O Si O Si O O O Si O O O Si O O O Hf O O O Hf Hf Hf O O O Hf Hf O O O O O O O O O O O Hf O O Hf O Hf O Hf O O Hf Hf O O Hf O O Hf Hf Hf O O O O O Hf Hf Hf O O O O O O Hf O O O Hf Hf O O Hf Hf O O O O O Nd O O Sc Nd O Nd Nd Sc O Sc O O O Sc O O", "tags": "10001101011011010100010001101011110100110100101110011000110110110010001012112222121121221212222111111221211221212112211222212111121221121112221211111111111111111111", "positions_angstrom": [[7.34, 7.616, 14.785], [0.661, 9.747, 8.132], [6.392, 0.08, 5.867], [7.056, 6.276, 7.757], [9.412, 2.156, 11.782], [6.444, 4.723, 9.673], [3.548, 4.322, 8.379], [1.431, 2.21, 12.476], [1.014, 5.761, 5.509], [1.72, 9.307, 10.619], [5.594, 8.839, 13.093], [2.032, 4.522, 5.808], [5.114, 5.512, 11.867], [5.544, 8.145, 8.57], [0.21, 8.219, 6.014], [8.523, 1.981, 9.379], [8.786, 9.761, 6.857], [3.837, 5.355, 9.591], [6.623, 9.384, 8.282], [3.448, 2.837, 9.026], [7.683, 5.137, 8.688], [7.059, 8.856, 13.79], [4.848, 4.446, 7.41], [6.923, 8.059, 5.932], [3.56, 4.6, 5.156], [10.058, 6.654, 9.454], [6.555, 3.462, 13.072], [0.083, 6.417, 7.921], [1.531, 10.34, 9.398], [8.781, 2.547, 7.882], [4.363, 7.905, 7.646], [1.577, 5.095, 12.747], [2.354, 0.178, 14.701], [3.985, 0.218, 14.814], [0.452, 0.403, 5.754], [0.578, 3.753, 10.574], [10.4, 6.648, 6.311], [6.131, 1.59, 6.435], [0.695, 6.28, 10.534], [8.142, 8.519, 12.541], [1.228, 3.154, 5.359], [0.473, 5.048, 11.568], [7.602, 1.926, 6.994], [0.953, 1.858, 6.32], [9.445, 8.065, 10.006], [5.069, 4.354, 5.803], [8.789, 5.689, 9.699], [5.709, 7.29, 9.954], [6.9, 1.167, 11.461], [2.431, 1.623, 6.93], [10.278, 2.245, 7.374], [0.509, 2.26, 11.192], [8.345, 1.271, 10.831], [3.51, 1.493, 8.122], [5.62, 2.829, 5.483], [5.017, 1.381, 7.588], [9.291, 8.858, 11.419], [5.222, 4.384, 13.147], [8.871, 6.285, 5.824], [5.273, 5.711, 10.252], [0.843, 1.188, 10.026], [7.275, 6.494, 6.166], [3.991, 3.322, 13.297], [1.688, 8.931, 12.202], [2.263, 4.556, 7.42], [8.531, 4.134, 7.75], [9.094, 10.336, 10.868], [10.399, 9.663, 6.687], [6.222, 5.468, 5.411], [3.064, 0.186, 8.931], [0.088, 8.511, 12.394], [7.186, 9.444, 6.746], [9.344, 0.275, 18.299], [4.14, 10.296, 23.831], [7.461, 6.568, 20.077], [6.099, 1.665, 19.125], [9.376, 2.649, 21.83], [7.636, 7.856, 23.786], [7.642, 10.298, 23.834], [5.887, 3.897, 23.414], [6.006, 8.045, 19.704], [7.639, 1.238, 22.309], [2.233, 7.606, 17.706], [7.758, 1.498, 20.199], [4.138, 2.603, 23.781], [9.415, 9.461, 19.727], [4.142, 6.483, 22.308], [9.389, 0.119, 22.02], [9.619, 7.971, 18.456], [4.136, 5.046, 23.839], [0.115, 2.766, 17.476], [2.382, 2.643, 21.829], [0.642, 5.043, 23.844], [9.384, 7.897, 21.828], [5.891, 0.12, 22.017], [6.224, 0.5, 17.469], [9.532, 5.062, 12.372], [3.942, 7.543, 15.369], [9.242, 6.053, 19.244], [7.425, 9.337, 19.889], [5.707, 3.536, 18.777], [5.892, 9.148, 23.406], [5.885, 2.646, 21.826], [1.994, 2.669, 17.062], [7.637, 5.048, 23.843], [9.484, 2.283, 19.376], [9.611, 4.18, 19.557], [0.632, 2.601, 23.784], [9.386, 3.898, 23.418], [4.171, 4.684, 19.062], [5.891, 5.367, 22.024], [4.316, 1.241, 20.116], [7.639, 6.486, 22.314], [4.108, 6.499, 20.111], [8.08, 2.448, 17.732], [2.393, 9.145, 23.407], [0.643, 6.48, 22.311], [8.101, 0.541, 16.455], [10.424, 3.762, 14.708], [2.398, 7.892, 21.822], [7.632, 2.604, 23.787], [4.146, 7.854, 23.779], [9.39, 5.371, 22.031], [2.287, 7.67, 19.676], [4.139, 1.234, 22.306], [1.868, 3.504, 13.944], [0.661, 6.514, 20.143], [2.711, 0.898, 17.796], [0.652, 1.314, 20.154], [0.648, 7.851, 23.778], [5.876, 7.9, 17.758], [2.391, 5.365, 22.021], [9.39, 9.149, 23.412], [3.823, 9.172, 19.45], [1.917, 1.71, 15.116], [0.64, 10.292, 23.837], [9.087, 3.69, 16.406], [2.498, 0.402, 19.678], [7.092, 10.305, 14.56], [2.387, 0.117, 22.018], [0.638, 1.233, 22.311], [2.388, 3.896, 23.414], [2.62, 3.613, 18.685], [5.892, 7.895, 21.822], [1.835, 9.663, 15.837], [4.246, 5.558, 17.373], [5.139, 5.499, 14.306], [6.361, 6.094, 16.309], [1.945, 10.205, 13.188], [2.705, 7.774, 12.574], [4.378, 7.298, 13.438], [9.536, 6.667, 14.176], [0.661, 6.95, 15.683], [4.192, 9.401, 16.879], [5.521, 1.155, 13.266], [8.624, 3.486, 13.498], [8.358, 2.13, 15.188], [2.622, 6.305, 16.226], [8.11, 4.854, 14.928], [9.33, 9.564, 15.937], [8.618, 5.456, 17.406], [0.346, 8.632, 16.756], [2.4, 4.248, 15.814], [1.124, 9.332, 19.712]]}, "structure_after_r2SCAN": {"cell_angstrom": [10.5, 10.5, 29.0], "elements": "O O O O O O Si O O O O Si O Si O O O O O O Si Si O O O Si O O Si Si O O Si O O O Si Si O O O Si O Si O Si O O O O O Si Si Si O O Si Si O Si O Si O Si O O O Si O O O Si O O O Hf O O O Hf Hf Hf O O O Hf Hf O O O O O O O O O O O Hf O O Hf O Hf O Hf O O Hf Hf O O Hf O O Hf Hf Hf O O O O O Hf Hf Hf O O O O O O Hf O O O Hf Hf O O Hf Hf O O O O O Nd O O Sc Nd O Nd Nd Sc O Sc O O O Sc O O", "tags": "10001101011011010100010001101011110100110100101110011000110110110010001012112222121121221212222111111221211221212112211222212111121221121112221211111111111111111111", "positions_angstrom": [[7.507, 7.58, 14.657], [0.661, 9.747, 8.132], [6.392, 0.08, 5.867], [7.056, 6.276, 7.757], [9.534, 2.21, 11.682], [6.444, 4.689, 9.637], [3.548, 4.322, 8.379], [1.573, 2.197, 12.336], [1.014, 5.761, 5.509], [1.736, 9.306, 10.565], [5.868, 8.868, 12.925], [2.032, 4.522, 5.808], [5.247, 5.491, 11.821], [5.528, 8.171, 8.582], [0.21, 8.219, 6.014], [8.591, 1.909, 9.344], [8.786, 9.761, 6.857], [3.845, 5.356, 9.588], [6.623, 9.384, 8.282], [3.448, 2.837, 9.026], [7.683, 5.137, 8.688], [7.295, 8.842, 13.676], [4.848, 4.446, 7.41], [6.923, 8.059, 5.932], [3.56, 4.6, 5.156], [10.094, 6.64, 9.449], [6.809, 3.458, 12.948], [0.083, 6.417, 7.921], [1.539, 10.346, 9.368], [8.781, 2.547, 7.882], [4.35, 7.934, 7.658], [1.933, 5.057, 12.532], [2.7, 0.184, 14.529], [4.325, 0.222, 14.594], [0.452, 0.403, 5.754], [0.687, 3.799, 10.479], [10.4, 6.648, 6.311], [6.131, 1.59, 6.435], [0.824, 6.307, 10.427], [8.407, 8.445, 12.505], [1.228, 3.154, 5.359], [0.712, 5.094, 11.487], [7.602, 1.926, 6.994], [0.953, 1.858, 6.32], [9.549, 8.071, 9.988], [5.069, 4.354, 5.803], [8.792, 5.711, 9.698], [5.722, 7.282, 9.938], [7.068, 1.005, 11.35], [2.431, 1.623, 6.93], [10.278, 2.245, 7.374], [0.626, 2.304, 11.082], [8.524, 1.206, 10.8], [3.51, 1.493, 8.122], [5.62, 2.829, 5.483], [5.017, 1.381, 7.588], [9.546, 8.827, 11.417], [5.45, 4.34, 13.063], [8.871, 6.285, 5.824], [5.295, 5.702, 10.21], [0.891, 1.24, 9.903], [7.275, 6.494, 6.166], [4.268, 3.227, 13.168], [1.906, 8.887, 12.126], [2.263, 4.556, 7.42], [8.531, 4.134, 7.75], [9.388, 10.34, 10.947], [10.399, 9.663, 6.687], [6.222, 5.468, 5.411], [3.064, 0.186, 8.931], [0.329, 8.399, 12.388], [7.186, 9.444, 6.746], [9.897, 0.299, 17.96], [4.752, 10.368, 23.502], [8.031, 6.624, 19.772], [6.706, 1.767, 18.767], [9.988, 2.722, 21.5], [8.248, 7.928, 23.456], [8.254, 10.371, 23.504], [6.499, 3.969, 23.084], [6.562, 8.118, 19.378], [8.25, 1.311, 21.979], [2.724, 7.67, 17.411], [8.334, 1.514, 19.894], [4.749, 2.675, 23.451], [9.998, 9.544, 19.461], [4.754, 6.556, 21.978], [10.001, 0.192, 21.69], [10.195, 8.026, 18.224], [4.748, 5.119, 23.51], [0.559, 2.726, 17.194], [2.994, 2.715, 21.499], [1.254, 5.115, 23.514], [9.996, 7.969, 21.499], [6.503, 0.192, 21.687], [6.714, 0.479, 17.203], [9.818, 5.178, 12.353], [4.313, 7.59, 15.144], [9.793, 6.123, 18.947], [8.013, 9.371, 19.558], [6.178, 3.633, 18.413], [6.503, 9.221, 23.076], [6.497, 2.719, 21.496], [2.454, 2.676, 16.838], [8.249, 5.12, 23.514], [10.057, 2.313, 19.105], [10.143, 4.224, 19.128], [1.244, 2.673, 23.455], [9.998, 3.97, 23.089], [4.61, 4.682, 18.841], [6.502, 5.44, 21.694], [4.923, 1.318, 19.795], [8.251, 6.559, 21.984], [4.685, 6.559, 19.801], [8.493, 2.454, 17.525], [3.004, 9.218, 23.077], [1.255, 6.553, 21.982], [8.568, 0.488, 16.192], [10.738, 3.822, 14.548], [3.01, 7.964, 21.492], [8.243, 2.677, 23.457], [4.758, 7.926, 23.45], [10.002, 5.443, 21.702], [2.852, 7.732, 19.365], [4.75, 1.306, 21.977], [2.143, 3.489, 13.76], [1.262, 6.544, 19.826], [3.315, 0.935, 17.486], [1.239, 1.366, 19.827], [1.259, 7.924, 23.449], [6.342, 7.898, 17.457], [3.002, 5.437, 21.692], [10.002, 9.222, 23.082], [4.395, 9.234, 19.119], [2.238, 1.707, 14.913], [1.252, 10.364, 23.508], [9.487, 3.726, 16.244], [3.114, 0.457, 19.368], [7.396, 10.29, 14.43], [2.999, 0.189, 21.688], [1.25, 1.305, 21.981], [3.0, 3.969, 23.084], [3.065, 3.598, 18.474], [6.503, 7.968, 21.492], [2.254, 9.694, 15.701], [4.594, 5.559, 17.16], [5.369, 5.431, 14.239], [6.674, 6.028, 16.141], [2.172, 10.179, 13.073], [3.009, 7.778, 12.372], [4.693, 7.295, 13.244], [9.721, 6.732, 14.175], [1.056, 6.945, 15.452], [4.623, 9.39, 16.62], [5.881, 1.196, 13.214], [8.899, 3.534, 13.377], [8.764, 2.117, 14.979], [3.011, 6.314, 15.962], [8.359, 4.829, 14.81], [9.683, 9.414, 15.626], [9.094, 5.596, 17.106], [0.78, 8.626, 16.51], [2.766, 4.24, 15.593], [1.704, 9.393, 19.439]]}, "notes_on_the_results": {"known_limit": "Where our DFT code holds a lanthanide's 4f shell in the core, it uses pslibrary's PAW files with an added f projector. That projector was set by agreement with VASP, so a repeat in VASP isn't wholly independent. "}, "run_times": ["melt and quench of 2 cells with the learned potential PET-MAD, 64 runs (164 atoms): 2,202 to 6,378 s each on 4 vCPUs (AMD EPYC, Intel Xeon).", "r²SCAN relaxation in our DFT code, 128 runs (164 atoms): 132 to 704 s each on 16 vCPUs (AMD EPYC, Intel Xeon).", "HSE06 single point in our DFT code, 4 runs (164 atoms): 435 to 778 s each on 16 vCPUs (AMD EPYC)."]}